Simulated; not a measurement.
{"film": "amorphous In–Ga–Zn oxide (In:Ga:Zn = 4:1:1)", "defect": "one added H", "method": "Plane-wave PAW DFT in VASP 6.6.1, with the potentials In_d, Ga_d_GW, Zn, O and H, at 450 eV, in a periodic amorphous cell of about 72 metal atoms, made self-consistent at the one k-point (¼, ¼, ¼). Each run begins with a rough one in PBEsol, which in a charged cell gives a BRMIX warning, as it starts from neutral atoms. Every run is a single point at a structure that r²SCAN relaxed in our DFT code, in a cell that a learned potential had quenched. A defect's structure is a minimum from a search about one site. It needn't be the lowest there, nor its charge the stable one. The cell has one defect for about 100 O, and a uniform background cancels any charge. Its O are matched to the perfect film's by the least movement, which also names any vacant site, and a distance from the defect is from the nearest of that site and its H. The O K edge is the absorption of X-rays by one O's 1s electron, in the dipole approximation, as the mean of three polarisations. The cell is made self-consistent, without spin, with a whole 1s electron or half of one taken from that O and from the cell, in the meta-GGA r²SCAN or LAK. With that density held, the empty levels are found at four special k-points. A line's energy is its level, plus the cost in total energy of the whole hole in the same functional, plus one constant for each method, which puts crystalline ZnO's highest peak at 537.6 eV, the median of seven published spectra, which span 1.1 eV. Lines are Gaussians, 1 eV wide at half height, and there are no vibrations or excitations of a second electron. Everything is for 528 to 548 eV. The edge is where the cross-section first reaches 0.25 Mb, the mean energy is weighted by it, and a peak is a maximum that stands out by 3% of the highest. An initial-state shift is the depth of r²SCAN's 1s level with no hole, less the mean in the perfect cell. For that, the levels of the half of the atoms that lie furthest from the defect are aligned with the perfect cell's. The O is the hydroxyl's, or at a vacancy the one within 4 Å whose level the vacancy changes most, up or down. It's compared with the O at the same site of the perfect film. A film's spectrum would be the mean over all its O. The initial-state shifts aren't corrected for the charged defect's periodic images or background. In, Ga and Zn count as bonded to O within 2.65, 2.35 and 2.5 Å, and to H within 2.45, 2.2 and 2.25, and H to O within 1.3.", "film's_making": "The film is modelled by 7 cubic, periodic and stoichiometric cells of 174 atoms, with no surface and no hydrogen of their own. A learned potential cooled each from a melt, at 10 K/ps from 1,900 to 700 K, at no pressure. 1 more of this film's cells was dropped for beginning to crystallise. r²SCAN relaxed the cells to zero pressure, though a cube keeps a shear stress of about 1 GPa, and aged them: it put a vacancy (neutral, and +2) or a proton at each O, or a hydride beside each metal atom, relaxed, undid that and relaxed again, and kept any form that was over 0.04 eV lower with no O–O or metal–metal bond. A wider search can still find lower ones. A sputtered or ALD film isn't made so, and its structure may differ.", "known_errors": "At three sites in r²SCAN with a whole hole, a 3×3×3 mesh in place of the four k-points changed the cross-section by 1% on average, and moved the edge and peaks by at most 0.1 eV, though a faint peak can come or go. No larger cell was tried, and no second code has repeated a spectrum.", "lab_check": "Six measured peaks of crystalline β-Ga₂O₃, In₂O₃ and Mg(OH)₂ were compared with our nearest ones. On the scale that we had fixed beforehand, from the highest peaks of ZnO and MgO, r²SCAN's with a whole hole were 1.0 eV off on average, or 30% of the peaks' spacing, which misses our bar of 15%. That matched different peaks of MgO, so after seeing the spectra we set the scale here on ZnO alone. On it the miss is 0.5 eV (15%) with a whole hole in either functional, which is no fresh test. Half a hole does as well on the oxides, but gives no separate first peak in the hydroxide. The heights weren't checked, and we found no measured spectrum of a film like these or of a defect.", "series": "O K edges: added H atoms in amorphous In–Ga–Zn oxide (In:Ga:Zn = 4:1:1)", "cell": {"name": "cell 6, site 86", "atoms_with_no_defect": "In48 Ga12 Zn12 O102", "side_Å": 13.17, "film's_density_g/cm³": 6.37}, "charge": "+1", "hydrogen_is": "a hydroxyl", "atoms_within_4_Å_of_the_defect_or_described_below,_by_their_numbers_in_this_cell,_xyz_in_Å": "H 174: 0.00 0.00 0.00; O 147: 0.64 -0.58 0.44; Ga 52: 0.14 -0.25 2.28; O 115: 1.17 1.97 0.23; O 88: -1.18 0.99 1.75; Ga 53: 2.41 0.88 -0.60; In 45: 1.08 -2.24 -1.02; O 102: -2.46 0.63 -0.96; O 111: 2.28 -0.52 -1.84; O 152: -0.54 -1.85 -2.32; O 86: 0.02 1.74 -2.61; Zn 62: -0.61 -0.11 -3.14; In 19: -3.03 0.44 1.07; O 83: -0.77 -1.88 2.71; In 46: 0.11 3.25 -1.06; O 89: -0.06 -3.46 0.34; O 92: 1.86 -1.27 2.83; O 170: 2.69 -2.65 0.55; O 134: 3.86 0.44 0.49; In 25: 0.94 -3.14 2.19; O 136: 0.38 0.71 3.87", "O": "atom 147", "is": "a hydroxyl's O", "neighbours_(and_how_many_O_each_metal_has)": "Ga at 1.93 Å (5 O), In at 2.25 Å (6 O); H at 0.971 Å", "from_the_defect_Å": 0.97, "in_the_perfect_film": "Ga at 1.83 Å (4 O), Ga at 2.07 Å (5 O), In at 2.26 Å (6 O), In at 2.45 Å (6 O)", "moved_from_there_Å": 0.73, "initial-state_shift_in_r²SCAN_eV": 0.62, "of_which_the_change_from_the_perfect_film_eV": 0.79, "absorption_in_the_perfect_film": {"cross-section_in_Mb_at_every_0.5_eV_from_528_eV": {"r²SCAN, whole hole": "0.00 0.00 0.00 0.00 0.00 0.02 0.04 0.10 0.19 0.34 0.58 0.91 1.05 1.00 1.09 1.09 0.78 0.53 0.57 0.74 0.79 0.72 0.71 0.68 0.57 0.55 0.57 0.58 0.52 0.43 0.38 0.35 0.29 0.28 0.28 0.29 0.29 0.29 0.26 0.24 0.27", "r²SCAN, half a hole": "0.00 0.00 0.00 0.00 0.02 0.04 0.07 0.13 0.20 0.32 0.51 0.73 0.87 0.98 1.30 1.25 0.82 0.68 0.80 0.91 0.89 0.90 0.93 0.81 0.73 0.72 0.77 0.78 0.68 0.59 0.51 0.41 0.35 0.34 0.35 0.35 0.34 0.30 0.26 0.28 0.34", "LAK, whole hole": "0.00 0.00 0.00 0.00 0.00 0.02 0.05 0.10 0.20 0.35 0.60 0.92 1.02 0.97 1.08 1.08 0.75 0.49 0.52 0.68 0.74 0.67 0.67 0.65 0.55 0.52 0.54 0.56 0.52 0.43 0.38 0.34 0.29 0.28 0.28 0.30 0.29 0.28 0.25 0.24 0.27"}, "peaks_in_eV_(and_Mb)": {"r²SCAN, whole hole": "533.9 (1.05), 535.2 (1.13), 537.9 (0.80), 541.4 (0.58)", "r²SCAN, half a hole": "535.2 (1.36), 538.9 (0.94), 541.3 (0.79)", "LAK, whole hole": "533.9 (1.02), 535.2 (1.12), 537.9 (0.74), 541.5 (0.56)"}, "edge_eV": {"r²SCAN, whole hole": 532.23, "r²SCAN, half a hole": 532.24, "LAK, whole hole": 532.18}, "mean_energy_eV": {"r²SCAN, whole hole": 538.37, "r²SCAN, half a hole": 538.67, "LAK, whole hole": 538.35}}, "absorption_with_the_defect": {"cross-section_in_Mb_at_every_0.5_eV_from_528_eV": {"r²SCAN, whole hole": "0.00 0.00 0.00 0.00 0.00 0.00 0.00 0.00 0.01 0.03 0.07 0.15 0.29 0.57 1.19 1.76 1.60 1.25 1.05 0.80 0.62 0.60 0.64 0.68 0.73 0.66 0.52 0.50 0.55 0.53 0.51 0.49 0.43 0.41 0.43 0.48 0.48 0.47 0.51 0.52 0.50", "r²SCAN, half a hole": "0.00 0.00 0.00 0.00 0.00 0.00 0.00 0.01 0.02 0.05 0.08 0.13 0.19 0.31 0.52 0.84 1.16 1.35 1.33 1.18 0.93 0.83 0.84 0.91 0.94 0.80 0.70 0.70 0.70 0.70 0.68 0.59 0.52 0.50 0.54 0.54 0.52 0.55 0.59 0.62 0.59", "LAK, whole hole": "0.00 0.00 0.00 0.00 0.00 0.00 0.00 0.00 0.01 0.03 0.08 0.17 0.34 0.67 1.31 1.75 1.44 1.11 1.00 0.81 0.62 0.57 0.60 0.64 0.69 0.65 0.51 0.47 0.50 0.50 0.49 0.49 0.46 0.41 0.42 0.48 0.50 0.47 0.50 0.50 0.47"}, "peaks_in_eV_(and_Mb)": {"r²SCAN, whole hole": "535.6 (1.78), 540.0 (0.73), 542.1 (0.55)", "r²SCAN, half a hole": "536.6 (1.36), 539.8 (0.95)", "LAK, whole hole": "535.5 (1.75), 540.1 (0.70)"}, "edge_eV": {"r²SCAN, whole hole": 533.87, "r²SCAN, half a hole": 534.29, "LAK, whole hole": 533.76}, "mean_energy_eV": {"r²SCAN, whole hole": 539.58, "r²SCAN, half a hole": 540.26, "LAK, whole hole": 539.53}}, "change_from_the_perfect_film_eV": {"edge": {"r²SCAN, whole hole": 1.64, "r²SCAN, half a hole": 2.06, "LAK, whole hole": 1.58}, "mean energy": {"r²SCAN, whole hole": 1.21, "r²SCAN, half a hole": 1.59, "LAK, whole hole": 1.19}}, "run_times": ["r²SCAN ground state, with core levels and field gradients, in VASP, 2 runs (174 to 175 atoms): 714 to 996 s each on 16 vCPUs (AMD EPYC).", "r²SCAN single point with a core hole, and its absorption at that density, in VASP, 2 runs (174 to 175 atoms): 2,457 to 3,108 s each on 16 vCPUs (AMD EPYC, Intel Xeon).", "r²SCAN single point with half a core hole, and its absorption at that density, in VASP, 2 runs (174 to 175 atoms): 2,132 to 2,541 s each on 16 vCPUs (AMD EPYC, Intel Xeon).", "LAK single point with a core hole, and its absorption at that density, in VASP, 2 runs (174 to 175 atoms): 2,531 to 2,882 s each on 16 vCPUs (AMD EPYC, Intel Xeon).", "LAK ground state, with core levels and field gradients, in VASP, 2 runs (174 to 175 atoms): 721 to 913 s each on 16 vCPUs (AMD EPYC, Intel Xeon)."]}